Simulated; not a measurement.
{"series": "Loss of F from SnFₙMe₄₋ₙ as a radical, in the gas", "what_changes": "the number of F ligands, n", "about": "These values are gathered from the members' own records, and the series may have further members that aren't given here. A pair of members is compared in the methods that have both. The methods disagree on it if two put it in opposite orders, each by more than any stated margin, and it's otherwise too close to tell if one is within that margin. Signs are counted likewise. A percentage is null where the mean size is within the margin. Agreement between methods doesn't show that they're right.", "quantities": [{"quantity": "the reaction's enthalpy at 298 K, in kJ/mol", "methods_and_checks": ["Single points, in Gaussian bases, on PBE0-D3(BJ) structures, with shared vibrational and spin–orbit terms. CCSD(T) is in a triple-zeta basis, with MP2's correction to quadruple zeta. A member may never have been made. The check that follows covers only the members that are marked as within it. On 36 measured main-group bond enthalpies (nearly all to H, halogens or alkyls, and none of them to Ga or In), ωB97M-V is off by a mean of 10 kJ/mol (3.1%), and passes the marks that were set beforehand."], "members": [{"member": "SnMe3F", "note": "It's within the check.", "ωB97M-V": 519.2, "PBE0-D3(BJ)": 504.8, "r²SCAN-D4": 514.1, "ωB97M(2)": 520.2, "CCSD(T)": 518.3}, {"member": "SnMe2F2", "note": "It's within the check.", "ωB97M-V": 506.4, "PBE0-D3(BJ)": 492.5, "r²SCAN-D4": 501.0, "ωB97M(2)": 508.8, "CCSD(T)": 508.2}, {"member": "SnMeF3", "note": "It's within the check.", "ωB97M-V": 475.8, "PBE0-D3(BJ)": 461.6, "r²SCAN-D4": 468.6, "ωB97M(2)": 478.9, "CCSD(T)": 479.3}, {"member": "SnF4", "note": "It's within the check.", "ωB97M-V": 442.3, "PBE0-D3(BJ)": 429.2, "r²SCAN-D4": 437.6, "ωB97M(2)": 446.4, "CCSD(T)": 450.0}], "agreement": {"margin": 4.0, "all methods": {"on_each_member's_sign": {"agree": 4, "disagree": 0}, "on_each_pair's_order": {"agree": 6, "disagree": 0}}, "PBE0-D3(BJ) against ωB97M-V": {"on_each_member's_sign": {"agree": 4, "disagree": 0}, "on_each_pair's_order": {"agree": 6, "disagree": 0}, "mean_difference": -13.9, "mean_absolute_difference_as_percent_of_the_mean_size": 2.9, "mean_absolute_difference_in_changes_between_members_as_percent_of_their_mean_size": 1.6}, "r²SCAN-D4 against ωB97M-V": {"on_each_member's_sign": {"agree": 4, "disagree": 0}, "on_each_pair's_order": {"agree": 6, "disagree": 0}, "mean_difference": -5.6, "mean_absolute_difference_as_percent_of_the_mean_size": 1.2, "mean_absolute_difference_in_changes_between_members_as_percent_of_their_mean_size": 3.0}, "ωB97M(2) against ωB97M-V": {"on_each_member's_sign": {"agree": 4, "disagree": 0}, "on_each_pair's_order": {"agree": 6, "disagree": 0}, "mean_difference": 2.65, "mean_absolute_difference_as_percent_of_the_mean_size": 0.5, "mean_absolute_difference_in_changes_between_members_as_percent_of_their_mean_size": 3.8}, "CCSD(T) against ωB97M-V": {"on_each_member's_sign": {"agree": 4, "disagree": 0}, "on_each_pair's_order": {"agree": 6, "disagree": 0}, "mean_difference": 3.02, "mean_absolute_difference_as_percent_of_the_mean_size": 0.7, "mean_absolute_difference_in_changes_between_members_as_percent_of_their_mean_size": 10.5}}}, {"quantity": "the length of the bond that breaks, in Å", "methods_and_checks": ["Relaxed in PBE0-D3(BJ), in the DFT code. On 33 measured gas-phase bond lengths, PBE0-D3(BJ) is off by a mean of 0.009 Å (0.5%), and passes the marks that were set beforehand."], "members": [{"member": "SnMe3F", "PBE0-D3(BJ)": 1.945}, {"member": "SnMe2F2", "PBE0-D3(BJ)": 1.925}, {"member": "SnMeF3", "PBE0-D3(BJ)": 1.9}, {"member": "SnF4", "PBE0-D3(BJ)": 1.879}]}]}